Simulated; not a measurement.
{"formula": "V3Mo3Si2", "space_group": "Pmm2", "property": "relaxed structure and formation energy", "method": {"name": "r²SCAN", "program": "our DFT code", "known_error": "On alloys and other crystals with few anions or none in our tests, it missed measured formation enthalpies by 0.05 eV per atom and volumes by 1.5% on average. Its competing phases and elements may have used any of our builds. Put on one zero, their energies agreed within 0.13 meV per atom in nine of ten, but about one magnetic run in fifty ended in another state."}, "notes": ["A learned potential took the relaxation's first steps, and DFT finished it. No distortion of lower symmetry was looked for, except any that an order of spins or orbitals brings, so the crystal may be unstable against one.", "The hull is built from a list of measured and predicted phases of these elements, in the same method. Most of those were relaxed by a learned potential and then loosely by DFT, which in a few left the potential's cell as it was.", "In our tests the cohesive energies of 22 transition metals missed by 0.4 eV per atom on average, and a compound carries its elements' errors in proportion.", "The states at the Fermi level are averaged over about 0.1 eV.", "A label such as V1 counts that element's sites, in the structure's order.", "The formation energy is relative to bcc V, bcc Mo and diamond Si."], "values": {"formation_energy_eV_per_atom": -0.485, "energy_above_hull_meV_per_atom": 30, "cohesive_energy_eV_per_atom": 5.52, "band_gap_eV": 0.0, "states_at_fermi_level_per_eV_per_atom": 0.37, "unenhanced_sommerfeld_coefficient_mJ_per_K2_per_mol_of_atoms": 0.88, "density_g_per_cm3": 7.54, "volume_Å3_per_atom": 13.68, "magnetic_order": "none", "dimensions_of_bonding": 3, "is_polar": true, "nearest_neighbours_Å": {"V–Mo": 2.37, "V–V": 2.37, "Mo–Mo": 2.42, "V–Si": 2.63}, "neighbours": {"V1": "6 Mo (1 at 2.37, 1 at 2.39 and 4 at 2.92 Å), 4 Si (2 at 2.63 and 2 at 2.69 Å) and 4 V at 2.95 Å", "V2": "4 V (2 at 2.37 and 2 at 2.95 Å), 4 Si (1 at 2.63, 1 at 2.69 and 2 at 2.70 Å) and 6 Mo (2 at 2.92, 2 at 2.93 and 2 at 2.95 Å)", "Mo1": "6 V (1 at 2.37, 1 at 2.39 and 4 at 2.95 Å), 4 Si (2 at 2.66 and 2 at 2.72 Å) and 4 Mo at 2.92 Å", "Mo2": "4 Mo (1 at 2.42, 1 at 2.43 and 2 at 2.92 Å), 4 Si (1 at 2.65, 2 at 2.66 and 1 at 2.70 Å) and 6 V (4 at 2.92 and 2 at 2.93 Å)", "Si1": "6 V (2 at 2.63 and 4 at 2.69 Å) and 6 Mo (4 at 2.66 and 2 at 2.72 Å) [icosahedron]", "Si2": "6 V (2 at 2.63 and 4 at 2.70 Å) and 6 Mo (2 at 2.65, 2 at 2.66 and 2 at 2.70 Å) [icosahedron]"}, "lowest_mixture_of_other_formulas": [{"formula": "V2MoSi", "space_group": "Ama2", "share_of_atoms": 0.5, "formation_energy_eV_per_atom": -0.521, "structure_is_from": "OQMD"}, {"formula": "VMo2Si", "space_group": "Ama2", "share_of_atoms": 0.5, "formation_energy_eV_per_atom": -0.461, "structure_is_from": "OQMD"}], "energy_above_that_mixture_meV_per_atom": 6}, "structure": {"cell": {"a": 4.736, "b": 4.85, "c": 4.764}, "sites": [["V", "1a", 0, 0, 0], ["V", "2f", 0.2497, 0.5, 0.2497], ["Mo", "1a", 0, 0, 0.4977], ["Mo", "2h", 0.5, 0.2508, 0.7481], ["Si", "1b", 0, 0.5, 0.7559], ["Si", "1c", 0.5, 0, 0.2425]], "relaxed_in": "r²SCAN", "before_relaxation": {"source": "a calculated one from the Open Quantum Materials Database", "space_group": "Pmm2", "cell": {"a": 4.736, "b": 4.892, "c": 4.786}, "sites": [["V", "1a", 0, 0, 0], ["V", "2f", 0.2495, 0.5, 0.2497], ["Mo", "1a", 0, 0, 0.4972], ["Mo", "2h", 0.5, 0.2508, 0.748], ["Si", "1b", 0, 0.5, 0.7558], ["Si", "1c", 0.5, 0, 0.2416]]}}, "repeats": [{"of": "relaxation and ground state", "report": ["VASP relaxed V₃Mo₃Si₂ again in r²SCAN, from our DFT code's structure but with its own starting spins, with VASP's own PAW files and energies of the elements. Our DFT code's values are in brackets.", "It has space group Pmm2, with a = 4.735 Å (4.736 Å), b = 4.854 Å (4.850 Å), c = 4.764 Å (4.764 Å), and no atom shifted by more than 0.002 Å within the cell.", "Formation energy: −0.486 eV per atom (−0.485).", "Volume: 13.68 Å³ per atom (13.68).", "Gap: 0.00 eV (0.00)."], "run_times": {"this_calculation": ["The learned potential PET-OMat, finite-difference Hessian to precondition DFT's relaxation, 2 runs (8 atoms): 8 to 11 s each on 4 vCPUs."]}}], "notes_on_the_results": {"notes": ["The crystal lies 30 meV per atom above another structure of this formula, one from the Materials Project in space group R32. That structure has a formation energy of −0.515 eV per atom and 13.6 Å³ per atom, and is listed with 8 atoms in its primitive cell. On its own mesh of k-points, that structure's gap is zero in r²SCAN.", "No lower state came from starting with parallel spins."]}, "run_times": {"relaxation_and_ground_state": ["The learned potential PET-OMat, first guess at the structure, which DFT may not use (8 atoms): 11 s on 4 vCPUs (Intel Xeon).", "Our DFT code, r²SCAN single point, 5 runs (8 atoms): from 9 s (288 k-points, light settings) to 20 s (810 k-points) on 4 vCPUs (AMD EPYC), summing to 76 s.", "Our DFT code, r²SCAN relaxation, 2 runs (8 atoms): 9 s (320 k-points, 5 steps) and 15 s (810 k-points, 4 steps) on 16 vCPUs (AMD EPYC).", "Our DFT code, r²SCAN single point with band energies (8 atoms, 392 k-points, bands at 325 k-points): 10 s on 16 vCPUs (AMD EPYC).", "Together these used 15 vCPU-minutes."]}}